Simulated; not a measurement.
{"formula": "Li2SiF6", "space_group": "P4_2/mnm", "property": "spin–orbit splittings at the band edges", "method": {"name": "r²SCAN with spin–orbit coupling", "program": "dft", "known_error": "In our tests on 11 semiconductors with no atom heavier than tellurium, r²SCAN's split-off energies were typically 5% under the measured ones (in Carrier and Wei, arXiv:cond-mat/0403409), while its gaps are usually too narrow, and its spin splittings have had only one test against measurement (Sakano et al., arXiv:1205.3005)."}, "notes": ["The bands, and so the gap, were made self-consistent with spin–orbit coupling, with no atom moved.", "The crystal has an inversion, which with time reversal keeps every level twofold, so no band's spins are split.", "The remaining notes are on the crystal's structure and ground state.", "The gap of a halide in r²SCAN is typically 25 to 35% too narrow, by our tests."], "values": {"r²SCAN_gap_without_the_coupling_eV": 9.37, "r²SCAN_gap_with_the_coupling_eV": 9.37, "valence_top_at": "Γ", "conduction_bottom_at": "Γ", "valence_spin_splitting_meV": 0, "valence_spin_splitting_coefficient_α_eV_Å": 0, "conduction_spin_splitting_meV": 0, "conduction_spin_splitting_coefficient_α_eV_Å": 0}, "structure": {"cell": {"a": 4.466, "c": 8.534}, "sites": [["Li", "4e", 0, 0, 0.3385], ["Si", "2a", 0, 0, 0], ["F", "4f", 0.269, 0.269, 0], ["F", "8j", 0.3148, 0.3148, 0.3563]], "relaxed_in": "r²SCAN", "starting_structure": "a guess, made by putting other elements into another crystal's structure, and relaxing or resizing it with learned potentials"}, "ground_state": {"method": "r²SCAN", "program": "dft", "energy_above_hull_meV_per_atom": 0, "magnetic_order": "none"}, "notes_on_the_results": {"notes": ["Without the coupling, neither edge is a threefold level that lies clear of the other bands, so no split-off energy is given."]}, "run_times": {"this_property": ["r²SCAN+SOC single point with band energies (18 atoms, 75 k-points, with a search for the band edges over many further k-points): 4 s on 16 vCPUs (AMD EPYC)."]}}